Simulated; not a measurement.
{"reaction": "Ti(OEt)4 + H2O → Ti(OH)(OEt)3 + EtOH", "what": "Exchange of OEt in tetraethoxotitanium with H2O, in the gas", "ligands": {"OEt": "ethoxo", "OH": "hydroxo"}, "about": "Each species is calculated as one uncharged molecule in vacuum, in its lowest form found, whatever its form in a real solid, liquid or vapour. Molecules are chosen to fill series, and some have never been made.", "series": ["Exchange of OEt in M(OEt)4 with H2O, in the gas", "Exchange of X in TiX4 with H2O, in the gas", "Exchange of OEt in Ti(OEt)4 with a co-reactant, in the gas"], "method": {"program": "The DFT code, in Gaussian basis sets, with all electrons and scalar relativity (X2C).", "structures": "Shapes, conformers and spins were searched with the learned potential OrbMol-v2. The lowest few of each spin were then relaxed in PBE0-D3(BJ), which also gave the harmonic vibrations. That used x2c-TZVPPall on C and H, and the energies' basis on other atoms.", "energies": "Single points on those structures, each with a search for lower electronic states, in x2c-TZVPPall (quadruple zeta from K on) with added diffuse functions, and with no counterpoise correction. Open shells are unrestricted, and so is a singlet where that lowers it. Each species has the spin that is lowest in ωB97M-V, which is the main method. ωB97M(2) is a double hybrid.", "CCSD(T)": "On restricted Hartree–Fock orbitals, in x2c-TZVPPall, plus MP2's change on going to x2c-QZVPPall with added diffuse functions. Hf to Hg instead have cc-pwCVTZ-PP and cc-pwCVQZ-PP, with core potentials. The valence is correlated, with any shells just under it, and the rest is frozen. It isn't extrapolated to a complete basis.", "thermal_terms": "An ideal gas at 1 bar, of rigid rotors with PBE0-D3(BJ)'s unscaled harmonic vibrations. The entropy of modes under about 100 cm⁻¹ is damped by Grimme's formula. Only one conformer counts, so entropies and free energies of floppy molecules are rough. All the methods share these terms, and the spin–orbit shift.", "charges_and_bond_orders": "Intrinsic charges and spin populations come from the DFT code's own form of intrinsic atomic orbitals, and bond orders are Wiberg–Mayer indices in similar orbitals.", "spin_orbit_coupling": "Only degenerate radicals' first-order lowering is counted, from their PBE0 orbitals, or for a free atom from the DFT code's built-in PBE atom."}, "check_against_measurements": "This reaction counts as unchecked, as the check had too few cases like it. On 30 measured exchange enthalpies (nearly all the mean, per ligand, of replacing all of a centre's halides, methyls or hydrides with HF or water), ωB97M-V is off by a mean of 5 kJ/mol (11%), and passes the marks that were set beforehand.", "check_of_the_search": "Of 139 random reactions that were searched again, with 2.5 times the effort and other random starts, 0 of 263 species and 2 of 32 saddles came out over 4 kJ/mol lower. The largest fall in a barrier was 41 kJ/mol (13%). The reaction enthalpies moved by a mean of 0.1 kJ/mol (0.04%). That leaves out 1 whose repeat hadn't ended.", "products_less_reactants": {"enthalpy_at_298_K_kJ_per_mol": {"ωB97M-V": 8.2, "PBE0-D3(BJ)": 11.6, "r²SCAN-D4": 10.6, "ωB97M(2)": 11.9, "CCSD(T)": 13.9}, "agreement": "The 5 values agree on its sign. They span 6 kJ/mol, or 69% of ωB97M-V's.", "its_parts_kJ_per_mol": {"ωB97M-V electronic energy": 8.3, "spin–orbit shift": 0.0, "PBE0-D3(BJ) zero-point energy": 3.8, "heating to 298 K": -4.0}, "PBE0-D3(BJ)_entropy_at_298_K_J_per_mol_K": 17, "ωB97M-V_Gibbs_energy_at_1_bar_kJ_per_mol": {"298 K": 3, "500 K": -4, "700 K": -11}, "D3(BJ)_dispersion's_part_of_PBE0's_value_kJ_per_mol": 4.5}, "barrier": {"path": "One step, in the reactant's spin, in which one molecule of the co-reactant binds to the centre, and passes a hydrogen to the leaving ligand's donor atom. No other mechanism was searched, and one may be faster. Any complex of the two reactants isn't calculated here. Where a Lewis acid meets a base such as NH3 or H2O, the barrier from their complex can be higher by 100 kJ/mol or more.", "search": "It's the lowest found in 48 tries with the learned potential OrbMol-v2, refined in PBE0-D3(BJ). Only the potential's own saddle, which lies close by, was followed downhill to both sides.", "check_against_measurements": "This kind of step is unchecked, as the check had no such case. A check on 9 measured activation energies (of β-hydride elimination from alkyls of B, Al and Ga, and of the decay of SiH4, Si2H6 and GeH4) missed its marks, as only 5 gave a saddle in PBE0. With ωB97M-V added for such saddles, 9 of the same cases give one, and ωB97M-V is off by a mean of 10 kJ/mol (6.3%), and most on Si2H6, whose saddle lies under its products. Its changes between like molecules are 83% off, and too few are clear for a verdict.", "from_the_separate_reactants_to_the_saddle_without_tunnelling": {"enthalpy_at_298_K_kJ_per_mol": {"ωB97M-V": 8.7, "PBE0-D3(BJ)": 7.4, "r²SCAN-D4": -2.0, "ωB97M(2)": 8.3, "CCSD(T)": 7.3}, "agreement": "The 5 values leave its sign open, as at least one is within 4 kJ/mol of zero. They span 11 kJ/mol, or 123% of ωB97M-V's.", "its_parts_kJ_per_mol": {"ωB97M-V electronic energy": 14.1, "spin–orbit shift": 0.0, "PBE0-D3(BJ) zero-point energy": 1.8, "heating to 298 K": -7.2}, "PBE0-D3(BJ)_entropy_at_298_K_J_per_mol_K": -177, "ωB97M-V_Gibbs_energy_at_1_bar_kJ_per_mol": {"298 K": 61, "500 K": 96, "700 K": 129}, "D3(BJ)_dispersion's_part_of_PBE0's_value_kJ_per_mol": -11.8}, "saddle_in_PBE0-D3(BJ)": {"imaginary_wavenumber_cm⁻¹": 817, "breaking": [{"bond": "O–H", "length_Å": 1.244, "order": 0.38}, {"bond": "Ti–O", "length_Å": 2.064, "order": 0.42}], "forming": [{"bond": "O–H", "length_Å": 1.155, "order": 0.45}, {"bond": "Ti–O", "length_Å": 2.081, "order": 0.41}], "moving_hydrogen's_intrinsic_charge_e": 0.37, "centre's_intrinsic_charge_e": 1.52, "atoms_Å": "Ti 0.000 0.000 0.000; C -0.732 -3.672 -0.676; C 0.039 -2.593 -1.401; O 0.529 -1.634 -0.499; H -0.104 -4.155 0.075; H -1.074 -4.434 -1.381; H -1.604 -3.241 -0.182; H 0.897 -3.024 -1.930; H -0.601 -2.112 -2.148; C -0.767 -1.812 2.987; C -0.882 -0.304 3.017; O -1.085 0.253 1.738; H 0.075 -2.126 2.367; H -1.674 -2.265 2.582; H -0.613 -2.201 3.996; H -1.714 0.003 3.659; H 0.028 0.137 3.434; C 1.652 1.061 -3.021; C 0.792 1.910 -2.110; O -0.131 1.131 -1.401; H 1.031 0.510 -3.729; H 2.347 1.687 -3.585; H 2.230 0.341 -2.439; H 1.427 2.463 -1.406; H 0.233 2.648 -2.697; C 1.326 2.777 1.901; C 2.087 1.481 1.719; O 1.466 0.622 0.816; H 0.319 2.583 2.274; H 1.241 3.310 0.952; H 1.842 3.425 2.613; H 3.101 1.686 1.356; H 2.196 0.969 2.683; O -2.025 -0.441 -0.193; H -1.897 -0.113 1.001; H -2.513 0.159 -0.757"}}, "rates": {"method": "Transition-state theory for this one path, with no tunnelling or recrossing, for a free precursor molecule in 100 Pa of the co-reactant. It's capped where the step or its reverse would outrun the collisions of hard spheres 5 Å across. Where the two bind by over about 90 kJ/mol, most of the precursor can be held as their complex, and reacts more slowly than this. It's the forward rate alone, in the high-pressure limit, so a small molecule at a reactor's pressure can be far slower, and a surface far faster. The rates aren't checked against measurements, and an error of 10 kJ/mol changes one 8-fold at 300 °C. The methods share their entropies, whose error can be tenfold too, and isn't in the spread.", "200 °C": {"log10_of_the_rate_per_s": {"ωB97M-V": -0.1, "PBE0-D3(BJ)": 0.1, "r²SCAN-D4": 1.1, "ωB97M(2)": 0.0, "CCSD(T)": 0.1}, "spread_across_methods_in_powers_of_ten": 1.2, "in_ωB97M-V": {"set_by": "the saddle", "ΔH_kJ_per_mol": 9, "log10_of_the_prefactor_of_exp(−ΔH/RT)_per_s": 0.9}}, "300 °C": {"log10_of_the_rate_per_s": {"ωB97M-V": 0.2, "PBE0-D3(BJ)": 0.3, "r²SCAN-D4": 1.2, "ωB97M(2)": 0.3, "CCSD(T)": 0.3}, "spread_across_methods_in_powers_of_ten": 1.0, "in_ωB97M-V": {"set_by": "the saddle", "ΔH_kJ_per_mol": 9, "log10_of_the_prefactor_of_exp(−ΔH/RT)_per_s": 1.0}}, "400 °C": {"log10_of_the_rate_per_s": {"ωB97M-V": 0.5, "PBE0-D3(BJ)": 0.6, "r²SCAN-D4": 1.3, "ωB97M(2)": 0.5, "CCSD(T)": 0.6}, "spread_across_methods_in_powers_of_ten": 0.8, "in_ωB97M-V": {"set_by": "the saddle", "ΔH_kJ_per_mol": 10, "log10_of_the_prefactor_of_exp(−ΔH/RT)_per_s": 1.2}}}, "species": [{"species": "Ti(OEt)4", "name": "tetraethoxotitanium", "formula": "C8H20O4Ti", "spin": "singlet", "starts_relaxed": {"by the learned potential": 48, "by DFT, until clearly higher": 2}, "in_PBE0-D3(BJ)": {"bonds_to_the_centre": [{"ligand": "OEt", "count": 4, "distances_Å": {"Ti–O": 1.797}, "bond_order": 0.96, "relaxed_force_constant_N_per_m": 332, "ligand's_intrinsic_charge_e": -0.38}], "angles_degrees": {"O–Ti–O": [108, 109, 110, 111, 112]}, "centre's_charge_e": {"intrinsic": 1.49, "Bader": 2.32}, "dipole_moment_D": 0.45, "highest_filled_level_eV": -7.48, "orbital_gap_eV": 6.9, "zero_point_energy_kJ_per_mol": 737.7, "entropy_at_298_K_J_per_mol_K": 611, "strongest_harmonic_infrared_bands_[cm⁻¹,km/mol]": [[633, 507], [1165, 606], [1177, 682], [1180, 500], [3010, 320]], "atoms_Å": "Ti 0.000 0.000 0.000; C -1.296 -3.395 -0.333; C -0.127 -2.803 -1.092; O 0.410 -1.695 -0.432; H -0.987 -3.695 0.670; H -1.684 -4.275 -0.851; H -2.104 -2.667 -0.241; H 0.666 -3.551 -1.204; H -0.444 -2.513 -2.102; C -0.270 -1.049 3.322; C -1.507 -0.655 2.542; O -1.194 -0.013 1.341; H 0.328 -0.169 3.566; H 0.350 -1.735 2.740; H -0.547 -1.545 4.255; H -2.110 -1.545 2.324; H -2.131 0.019 3.139; C 0.124 2.941 -2.128; C -0.630 1.680 -2.489; O -0.761 0.816 -1.400; H 1.130 2.700 -1.778; H 0.208 3.597 -2.997; H -0.396 3.483 -1.336; H -1.635 1.932 -2.847; H -0.119 1.157 -3.307; C 1.264 2.766 1.908; C 2.169 1.668 1.393; O 1.510 0.810 0.512; H 0.404 2.343 2.430; H 0.894 3.377 1.083; H 1.805 3.414 2.600; H 3.030 2.101 0.872; H 2.564 1.080 2.231"}}, {"species": "H2O", "name": "water", "formula": "H2O", "smiles": "O", "spin": "singlet"}, {"species": "Ti(OH)(OEt)3", "name": "triethoxo(hydroxo)titanium", "formula": "C6H16O4Ti", "spin": "singlet", "starts_relaxed": {"by the learned potential": 52, "by DFT, until clearly higher": 3}, "in_PBE0-D3(BJ)": {"bonds_to_the_centre": [{"ligand": "OH", "count": 1, "distances_Å": {"Ti–O": 1.821}, "bond_order": 0.93, "relaxed_force_constant_N_per_m": 338, "ligand's_intrinsic_charge_e": -0.43}, {"ligand": "OEt", "count": 3, "distances_Å": {"Ti–O": 1.783}, "bond_order": 0.99, "relaxed_force_constant_N_per_m": 369, "ligand's_intrinsic_charge_e": -0.35}], "angles_degrees": {"O–Ti–O": [107, 109, 111]}, "centre's_charge_e": {"intrinsic": 1.51, "Bader": 2.33}, "dipole_moment_D": 2.82, "highest_filled_level_eV": -7.63, "orbital_gap_eV": 7.02, "zero_point_energy_kJ_per_mol": 587.8, "entropy_at_298_K_J_per_mol_K": 546, "strongest_harmonic_infrared_bands_[cm⁻¹,km/mol]": [[637, 187], [746, 242], [1181, 838], [1232, 289], [3011, 221]], "atoms_Å": "Ti 0.000 0.000 0.000; O -0.808 1.281 -1.011; H -1.021 1.249 -1.943; C -0.139 -0.984 3.398; C 0.361 0.392 3.014; O 0.238 0.640 1.647; H 0.439 -1.761 2.892; H -0.045 -1.136 4.475; H -1.187 -1.104 3.119; H 1.415 0.503 3.297; H -0.201 1.161 3.555; C 3.378 -0.677 0.912; C 2.909 -0.846 -0.517; O 1.580 -0.462 -0.685; H 4.425 -0.971 1.007; H 2.785 -1.296 1.588; H 3.278 0.363 1.227; H 3.012 -1.894 -0.826; H 3.532 -0.249 -1.192; C 0.260 -3.554 -0.038; C -1.070 -2.872 0.198; O -0.985 -1.486 0.080; H 0.153 -4.637 0.048; H 0.999 -3.224 0.696; H 0.642 -3.319 -1.032; H -1.445 -3.116 1.200; H -1.813 -3.238 -0.520"}}, {"species": "EtOH", "name": "ethanol", "formula": "C2H6O", "smiles": "CCO", "spin": "singlet"}], "run_times": ["search over shapes, conformers and spins, with the learned potential OrbMol-v2, 4 runs (3 to 33 atoms): 13 to 413 s each on 4 vCPUs (AMD EPYC).", "PBE0-D3(BJ) relaxations and vibrations, in the DFT code, 2 runs (27 to 33 atoms): 264 to 284 s each on 16 vCPUs (AMD EPYC).", "single points in four functionals, with PBE0's charges and bond orders, in the DFT code, 3 runs (27 to 36 atoms): 94 to 161 s each on 16 vCPUs (AMD EPYC).", "PBE0-D3(BJ) relaxations and vibrations, in the DFT code, 2 runs (3 to 9 atoms): 7 to 13 s each on 4 vCPUs (AMD EPYC).", "single points in four functionals, with PBE0's charges and bond orders, in the DFT code, 2 runs (3 to 9 atoms): 13 to 28 s each on 4 vCPUs (AMD EPYC).", "CCSD(T) in a triple-zeta basis, and MP2 in a quadruple-zeta one, in the DFT code, 2 runs (27 to 33 atoms): 43 to 55 s each on one H200.", "CCSD(T) in a triple-zeta basis, and MP2 in a quadruple-zeta one, in the DFT code (3 atoms): 3 s on 4 vCPUs (AMD EPYC).", "CCSD(T) in a triple-zeta basis, and MP2 in a quadruple-zeta one, in the DFT code (9 atoms): 7 s on 8 vCPUs (AMD EPYC).", "search for the saddle point, with the learned potential OrbMol-v2 (36 atoms): 1,797 s on 4 vCPUs (AMD EPYC).", "PBE0-D3(BJ) saddle search and vibrations, in the DFT code (36 atoms): 203 s on 16 vCPUs (AMD EPYC).", "CCSD(T) in a triple-zeta basis, and MP2 in a quadruple-zeta one, in the DFT code (36 atoms): 113 s on one H100."]}